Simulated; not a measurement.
{"formula": "MgCd2S3", "space_group": "Cmc2_1", "property": "orbital make-up of the electronic states", "method": {"name": "r²SCAN, with Löwdin's projections of the states", "program": "our DFT code", "known_error": "In our tests on 61 crystals, our DFT code and VASP agreed within 0.05 eV on a centre and 1 point on a share nine times in ten, but another choice of orbitals often changes a share by 10 to 60% of itself, and typically moves a centre by 0.1 eV, or by 0.3 for an early metal's d and 0.7 for a metal's p."}, "notes": ["Our DFT code projects the states on free atoms' orbitals, made orthogonal by Löwdin's method, and our own script averages over energy, so counts and shares are approximate.", "A shell's centre is the mean energy of the middle 80% of its filled states, over all its element's atoms, and its marks are the means around their 10% and 90% points. Its count includes its share of the bonds, so a formally empty shell has one too.", "In our tests against measurement (in arXiv:1505.05245 and arXiv:2007.11150), r²SCAN put the d states of Zn and Cd 1.6 to 3.2 eV too high.", "Energies are from the valence-band top, and states are counted down to −17 eV. A shell may have gaps between its marks, so its centre is a mean and needn't be a level. Weight in a distant band can pull a mark far out, and the centre too.", "The shares of the highest filled and the lowest empty state are means over any states that are degenerate with them. Those within 0.3 eV can differ, since a flatter band nearby can outweigh that state.", "The remaining notes are on the crystal's structure and ground state.", "The gap in r²SCAN is typically 20 to 30% too narrow, by our tests."], "caution": "Some of these results are doubtful; see the notes after them.", "structure": {"cell": {"a": 12.341, "b": 7.125, "c": 6.669}, "sites": [["Mg", "4a", 0, 0.1645, 0], ["Cd", "8b", 0.1652, 0.3313, 0.4989], ["S", "4a", 0, 0.1559, 0.3675], ["S", "8b", 0.1617, 0.3289, 0.8817]], "relaxed_in": "r²SCAN", "starting_structure": "a calculated one from the Alexandria database"}, "values": {"filled_shells": {"Cd 4d": {"electrons_per_atom": 10.0, "centre_eV": -7.26, "lower_mark_eV": -7.5, "upper_mark_eV": -6.8}, "S 3p": {"electrons_per_atom": 5.3, "centre_eV": -1.7, "lower_mark_eV": -3.9, "upper_mark_eV": -0.5}}, "shares_within_0.3_eV_of_the_valence_band_top_percent": {"S 3p": 93, "Cd 4d": 5, "the rest": 2}, "shares_within_0.3_eV_of_the_conduction_band_bottom_percent": {"S 3p": 9, "the rest": 91}, "shares_of_the_highest_filled_state_percent": {"S 3p": 93, "Cd 4d": 6, "the rest": 1}, "shares_of_the_lowest_empty_state_percent": {"S 3p": 3, "the rest": 97}}, "ground_state": {"method": "r²SCAN", "program": "our DFT code", "energy_above_hull_meV_per_atom": 8, "magnetic_order": "none"}, "notes_on_the_results": {"notes": ["The rest of the states lies in shells that aren't named, such as most elements' outer s, or in no orbital, as between the atoms. At the conduction-band bottom it is so large that the named shells are a poor description. Most metals' empty p shells aren't projected on, so their neighbours' counts and shares take in part of that weight."]}, "run_times": {"this_property": ["Our DFT code, r²SCAN single point with density of states (12 atoms, 4×4×4 k-mesh, 9×9×9 k-mesh for the density of states): 24 s on 16 vCPUs (AMD EPYC)."]}}